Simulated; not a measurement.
{"formula": "Tm2Ti2O7", "space_group": "Fd-3m", "property": "point defect", "of": {"defect": "Mg on Tm's site"}, "method": {"name": "HSE06 supercell at one k-point, with the atoms held where r²SCAN left them after a search in PBEsol, and corrected for its size", "program": "VASP 6.6.1, with our DFT code for the band gap and the permittivities, and pydefect 0.10.1 for the correction"}, "notes": ["Charges from +3 to −1 were calculated, in a supercell of 88 atoms whose images lie 10.0 Å apart. There, at one mean-value k-point, away from Γ, VASP relaxed 16 defect structures with PBEsol, and then, with r²SCAN, the best at each charge that the defect held. A relaxation stops, often at its first step in the second functional, once it is predicted to gain under 4 meV more in the first or 8 meV in the second, and that gain is counted. One that runs out of steps may have up to 50 meV left. The size correction (after Kumagai and Oba) uses a static permittivity of over 200.", "Only the nearest neighbours are listed, so longer bonds may be left out.", "In such a compound of Ti, HSE06's gap may be too wide as well as too narrow, and the levels' depths err with it.", "The remaining notes are on the crystal's structure and ground state.", "A real form can lie above another if it is made at high pressure or temperature. DFT can also misrank two forms, as r²SCAN puts rutile above anatase, and hcp Co above bcc.", "Tm is calculated as trivalent, with its 4f electrons held in the core, so their moment and levels are left out. Its PAW file is pslibrary's, regenerated with an added f projector that was set by agreement with VASP.", "Tm's empty 4f level may really lie below the conduction band, and narrow the gap.", "The gap in r²SCAN is usually too narrow, unless a real 4f level lies inside it."], "caution": "Some of these results are doubtful; see the notes after them.", "structure": {"origin_choice": 2, "cell": {"a": 9.996}, "sites": [["Tm", "16c", 0, 0, 0], ["Ti", "16d", 0.5, 0.5, 0.5], ["O", "8a", 0.125, 0.125, 0.125], ["O", "48f", 0.4176, 0.125, 0.125]], "relaxed_in": "r²SCAN", "starting_structure": "a calculated one from the Materials Project"}, "values": {"host_band_gap_eV": 4.41, "stable_charges": null, "transition_levels": [{"charges": "+2/-1", "above_valence_band_eV": null, "below_conduction_band_eV": null}]}, "ground_state": {"method": "r²SCAN", "program": "our DFT code", "energy_above_hull_meV_per_atom": 16, "magnetic_order_without_4f_moments": "none"}, "notes_on_the_results": {"notes": ["VASP then ran HSE06 on five of the defect's structures and on the perfect cell, with the atoms held. Those are the states that were stable in r²SCAN or might become so, and the hybrid hasn't tested any other charge. The valence-band top is the perfect cell's highest level, moved by r²SCAN's step from its k-point to the true top, and the gap of 4.4 eV is HSE06's by our DFT code. The 4f electrons of Tm are held in the core, so any band edge, level or trapping that they would bring is left out.", "The study in r²SCAN has these doubts. The closed shell at a charge of +1 came out unstable beside a stable open one, from whose structure it wasn't started. So a lower form or spin of it may have been missed, and its energy and levels aren't settled. The hybrid ran only on its structures, so a level beside a charge of +1 isn't settled here either.", "As the Fermi level rises through the gap, the defect's charge seems to go from +2 to −1. (+2/−1) isn't settled, and came out 0.61 eV above the valence-band top and 3.80 eV below the conduction-band bottom. It takes more than one electron at once (negative U), and there the charge +1 lies 0.15 eV higher and 0 lies 0.07 eV higher.", "Counting from the valence-band top, the study from r²SCAN's energies, in the same gap, has (+2/−1) at 0.55 eV. Not all of that study's levels are settled.", "At a charge of −1, it has 5 O at 2.03 to 2.19 Å, where Tm had 8 O at 2.16 to 2.43 Å (of which 3 O are now 2.99 to 3.24 Å away), and lies 0.6 Å off the site. At a charge of +2, with one unpaired electron and 70% of the atoms' spin on two O, it has 6 O at 1.99 to 2.28 Å, where Tm had 8 O at 2.16 to 2.43 Å (of which 2 O are now 2.73 to 3.14 Å away), and lies 0.6 Å off the site, and one O atom has moved 1.4 Å towards the defect's site, and two O have formed a bond of 1.42 Å.", "At a charge of +2, HSE06 leaves a force of 1.2 eV/Å, net of any in the perfect cell, on an atom, so that state might gain up to some tenths of an eV by relaxing.", "The remaining notes are on the crystal's structure and ground state.", "The crystal lies 16 meV per atom above another structure of this formula, one from the Materials Project in space group P2_1."], "on_the_method": {"known_error": "Only two deep acceptors' levels were checked, which were 0.06 and 0.13 eV deeper than measured."}}, "run_times": {"this_property": ["Our DFT code, r²SCAN single point (22 atoms, 4×4×4 k-mesh): 8 s on 4 vCPUs (AMD EPYC).", "Our DFT code, HSE06 single point with band energies (22 atoms, 3×3×3 k-mesh, bands at 1 k-point): 32 s on 16 vCPUs (AMD EPYC).", "Our DFT code, r²SCAN single point with band energies (22 atoms, 4×4×4 k-mesh, bands at 4 k-points): 5 s on 4 vCPUs (AMD EPYC).", "Our DFT code, r²SCAN DFPT Γ-point phonons, permittivity and Born charges with their ground state (22 atoms, 4×4×4 k-mesh, 6×6×6 k-mesh for the field's response in a reduced basis): 6.0 min on 16 vCPUs (AMD EPYC).", "pydefect, finite-size charge corrections, 31 runs: 2 to 4 s each on 4 vCPUs, summing to 79 s.", "Its runs, timed or not, include those on the perfect crystal, and the semilocal search for the defect's structures."]}}